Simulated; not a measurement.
{"material": "amorphous SiO₂/largely crystalline HfO₂ with an oxide layer of 50% Ga and 50% Li", "family": "dipole layers between amorphous silica and largely crystalline hafnia", "design": {"dopant": "Li", "codopant": "Ga", "share": 50}, "added_cations_1e14_per_cm2": {"Ga": 3.63, "Li": 3.63}, "method": "Learned potentials made this structure. NEP89 quenched the two films, and PET-MAD relaxed them, and then, with every mass set to 25 u, melted the middle of the stack at 5000 K, held it at 3200 K for 4.5 ps, cooled it to 1400 K in 9 ps and then to 100 K, and relaxed it. r²SCAN at 500 eV (PAW, Γ point, dipole correction) then relaxed it for up to 12 steps, towards 0.12 eV/Å. Atoms tagged 0 stayed where the potentials put them, and those tagged 2 moved as one body. The undoped stacks' and crystalline oxides' values were calculated beforehand in the DFT code, with the same PAW files. A threshold shift is the vacuum step of a blank, which is the same stack with a layer of HfO₂, less this stack's.", "check_against_measurements": "This method missed its check: for six elements, differences between mean shifts were 0.32 V off, where 0.25 was allowed and predicting no change gives 0.44. That supports a large change's direction, and not its size. The other quantities are unchecked. No measured shift was compared for Ga. No measured shift was compared for Li.", "limits": "There is no silicon channel, gate metal or fixed charge, and the layer was put at the interface by hand. The potentials have no explicit long-range electrostatics. PET-MAD's energies favour large dipoles more than r²SCAN's do, so it probably exaggerates differences between layers. The slab's free faces can set its gap. The melt's height is fixed by an assumed volume for each oxide, which the added thickness mostly repeats.", "note": "This is one small glass. Its step scatters from glass to glass by 0.6 to 1.2 V, depending on the layer, so only the mean of many is a prediction. A state's shares are as the DFT code divides it among the atoms, and another division would give other shares.", "zero_of_the_shifts": "The blank only adds HfO₂ to HfO₂, which should shift nothing, yet its vacuum step lies 0.26 ± 0.05 V from that of the stack with no layer, for an unknown cause. So the zero of these shifts is unsure by about that much, and those from the blank were mostly more negative than the measured ones.", "threshold_shift_of_all_cells_V": {"mean": -0.603, "standard_error": 0.082, "cells": 127, "mean_from_the_stack_with_no_layer": -0.336}, "r2SCAN": {"vacuum_step_hafnia_less_silica_eV": -0.9, "slab_gap_eV": 4.179, "highest_filled_state_shares": {"O": 0.95, "Si": 0.0, "Hf": 0.05, "Li": 0.0, "Ga": 0.0}, "lowest_empty_state_shares": {"O": 0.58, "Si": 0.14, "Hf": 0.08, "Li": 0.02, "Ga": 0.18}, "threshold_shift_V": -0.528, "largest_force_left_eV_per_angstrom": 0.108, "dopants": {"Ga": {"effective_coordination_number": 3.61, "oxygen_bond_angstrom": 1.826, "share_of_its_oxygens_on_Si": 0.71, "share_of_its_oxygens_on_Hf": 0.36}, "Li": {"effective_coordination_number": 2.96, "oxygen_bond_angstrom": 1.916, "share_of_its_oxygens_on_Si": 0.5, "share_of_its_oxygens_on_Hf": 0.8}}, "Si_O_Si_bridges": 41, "oxygens_on_one_Si": 14, "O_O_bonds": 0}, "structure_from_the_learned_potentials": {"cell_angstrom": [10.5, 10.5, 28.0], "elements": "O Si Si Si O O O Si O O O Si Si O Si O Si Si Si O Si O O Si O O O Si Si O O O O O Si O O Si O O Si O O O O Si O O Si O O O O Si O Si O O O Si Si O O Si O O O O O O O O O O O O O O O Hf O O O Hf O O O Hf O O Hf O Hf O O O O Hf O O O Hf O O Hf O O Hf Hf Hf O O O Hf O Hf O O O O O Hf Hf Hf Hf O O O Hf Hf O O Hf O O O Hf Hf Hf O Hf O O O Li O O Li Li O O O Ga Ga Ga Ga O O Li O", "tags": "0011110000011011100100011010011000111010011111001101010011111000110111101221211111121212122121112112222112212112212122121212211112221222112122211111111111111111", "positions_angstrom": [[3.377, 3.662, 5.865], [4.443, 4.417, 6.849], [7.135, 6.584, 9.051], [4.485, 10.45, 12.554], [7.186, 7.576, 12.196], [0.414, 5.863, 11.647], [4.053, 10.207, 8.314], [3.452, 9.07, 7.311], [10.32, 10.194, 5.678], [0.429, 7.787, 6.962], [9.6, 4.135, 7.176], [3.271, 7.714, 12.604], [4.996, 0.202, 9.479], [0.727, 4.237, 5.221], [6.168, 4.65, 14.4], [5.075, 1.781, 9.203], [0.559, 7.443, 11.188], [1.226, 7.245, 8.31], [0.24, 4.218, 8.295], [0.612, 3.545, 12.211], [5.361, 7.169, 6.793], [0.87, 9.965, 8.133], [9.397, 2.346, 5.188], [8.294, 8.299, 11.291], [0.525, 1.245, 10.079], [4.699, 8.564, 6.407], [7.784, 1.868, 10.197], [9.644, 3.925, 5.59], [10.428, 0.563, 8.809], [2.711, 6.753, 13.752], [9.062, 10.261, 9.173], [4.219, 6.012, 6.726], [7.773, 5.666, 7.821], [6.551, 6.678, 5.801], [0.912, 1.641, 14.328], [5.311, 3.278, 11.211], [10.251, 3.906, 9.776], [0.819, 9.331, 6.633], [5.848, 10.128, 13.268], [2.749, 7.837, 8.148], [1.814, 3.294, 6.068], [8.177, 7.617, 9.797], [1.943, 2.902, 14.536], [7.775, 9.495, 17.907], [6.24, 5.278, 12.896], [4.501, 3.046, 12.7], [6.019, 4.172, 6.456], [0.948, 5.666, 8.406], [7.822, 0.298, 10.012], [6.5, 10.15, 9.347], [9.992, 1.498, 7.555], [9.798, 8.175, 11.883], [1.41, 1.772, 5.657], [4.266, 3.048, 9.729], [2.364, 9.515, 6.182], [7.235, 5.285, 6.311], [3.408, 4.213, 12.7], [3.989, 1.495, 12.806], [0.478, 7.758, 9.638], [10.11, 4.439, 11.289], [6.074, 6.451, 11.823], [4.112, 3.984, 8.374], [5.928, 7.349, 8.321], [10.37, 1.303, 5.974], [6.404, 5.844, 10.33], [1.194, 1.002, 12.817], [1.483, 3.366, 7.666], [7.985, 9.934, 11.46], [4.414, 10.291, 10.933], [8.563, 4.43, 11.644], [2.865, 2.786, 10.427], [8.346, 4.826, 5.195], [1.428, 3.838, 18.584], [3.352, 5.349, 20.995], [10.351, 0.098, 20.992], [8.622, 1.393, 19.198], [6.851, 7.876, 20.804], [6.88, 6.744, 17.217], [3.291, 6.662, 17.112], [1.783, 4.764, 13.633], [3.031, 9.188, 16.823], [1.568, 1.377, 19.127], [4.606, 7.161, 11.87], [10.352, 3.875, 22.38], [1.609, 9.205, 18.946], [8.6, 2.581, 22.752], [6.531, 4.223, 17.715], [1.601, 1.212, 21.274], [7.494, 2.05, 13.068], [5.101, 7.834, 22.76], [3.352, 3.873, 22.377], [5.034, 9.2, 18.601], [5.103, 1.21, 21.274], [3.648, 4.102, 17.37], [1.633, 6.677, 19.108], [10.36, 1.297, 17.177], [3.35, 2.622, 20.791], [8.826, 0.016, 16.615], [5.142, 1.794, 19.04], [1.605, 5.021, 22.811], [3.351, 0.095, 20.988], [8.602, 6.467, 21.292], [1.601, 2.581, 22.745], [5.226, 5.575, 15.302], [1.662, 5.395, 17.358], [8.602, 10.278, 22.808], [10.352, 5.351, 20.999], [6.699, 8.102, 18.712], [10.351, 9.13, 22.387], [1.564, 0.041, 17.291], [8.39, 10.085, 14.765], [5.102, 2.58, 22.746], [10.344, 2.626, 20.793], [8.446, 5.38, 17.68], [5.102, 5.02, 22.81], [10.478, 7.917, 18.67], [10.343, 7.878, 20.805], [8.599, 7.835, 22.766], [10.358, 9.195, 17.112], [6.85, 2.624, 20.792], [8.588, 6.905, 19.17], [8.601, 1.214, 21.277], [7.021, 2.515, 18.639], [5.104, 6.462, 21.288], [6.853, 3.873, 22.38], [9.882, 2.125, 14.505], [5.03, 6.631, 19.122], [3.184, 1.38, 17.075], [3.321, 8.131, 18.598], [3.352, 9.129, 22.384], [6.854, 5.349, 20.996], [1.603, 10.276, 22.805], [10.219, 2.691, 18.622], [5.1, 10.276, 22.806], [1.599, 7.834, 22.758], [8.603, 5.022, 22.812], [5.096, 5.577, 17.287], [3.214, 2.58, 18.642], [6.852, 9.128, 22.386], [7.666, 1.806, 16.697], [1.602, 6.464, 21.288], [6.852, 0.096, 20.992], [3.349, 7.874, 20.803], [9.631, 3.871, 16.873], [1.633, 9.868, 13.608], [10.299, 6.348, 17.388], [7.622, 4.404, 15.055], [3.06, 7.7, 15.542], [3.449, 2.692, 15.694], [1.368, 5.284, 15.435], [8.606, 3.993, 19.124], [2.008, 7.963, 11.61], [7.52, 0.294, 13.387], [8.675, 2.972, 15.54], [1.47, 2.038, 11.354], [7.424, 2.995, 11.561], [1.31, 0.327, 15.205], [3.46, 9.278, 13.154], [4.492, 10.449, 17.269], [5.336, 3.247, 14.092]]}, "structure_after_r2SCAN": {"cell_angstrom": [10.5, 10.5, 28.0], "elements": "O Si Si Si O O O Si O O O Si Si O Si O Si Si Si O Si O O Si O O O Si Si O O O O O Si O O Si O O Si O O O O Si O O Si O O O O Si O Si O O O Si Si O O Si O O O O O O O O O O O O O O O Hf O O O Hf O O O Hf O O Hf O Hf O O O O Hf O O O Hf O O Hf O O Hf Hf Hf O O O Hf O Hf O O O O O Hf Hf Hf Hf O O O Hf Hf O O Hf O O O Hf Hf Hf O Hf O O O Li O O Li Li O O O Ga Ga Ga Ga O O Li O", "tags": "0011110000011011100100011010011000111010011111001101010011111000110111101221211111121212122121112112222112212112212122121212211112221222112122211111111111111111", "positions_angstrom": [[3.377, 3.662, 5.865], [4.443, 4.417, 6.849], [7.125, 6.575, 9.062], [4.42, 10.424, 12.518], [7.214, 7.554, 12.215], [0.315, 5.873, 11.595], [4.053, 10.207, 8.314], [3.452, 9.07, 7.311], [10.32, 10.194, 5.678], [0.429, 7.787, 6.962], [9.6, 4.135, 7.176], [3.234, 7.684, 12.578], [5.011, 0.202, 9.46], [0.727, 4.237, 5.221], [6.028, 4.642, 14.438], [5.067, 1.783, 9.201], [0.536, 7.439, 11.148], [1.226, 7.245, 8.31], [0.24, 4.218, 8.295], [0.589, 3.56, 12.151], [5.361, 7.169, 6.793], [0.87, 9.965, 8.133], [9.397, 2.346, 5.188], [8.29, 8.301, 11.293], [0.542, 1.264, 10.054], [4.699, 8.564, 6.407], [7.775, 1.859, 10.167], [9.644, 3.925, 5.59], [10.428, 0.563, 8.809], [2.615, 6.728, 13.696], [9.08, 10.249, 9.19], [4.219, 6.012, 6.726], [7.773, 5.666, 7.821], [6.551, 6.678, 5.801], [0.751, 1.67, 14.283], [5.284, 3.287, 11.198], [10.189, 3.902, 9.746], [0.819, 9.331, 6.633], [5.758, 10.082, 13.27], [2.749, 7.837, 8.148], [1.814, 3.294, 6.068], [8.164, 7.613, 9.802], [1.827, 2.897, 14.527], [7.236, 9.421, 17.821], [6.248, 5.286, 12.951], [4.461, 3.023, 12.687], [6.019, 4.172, 6.456], [0.948, 5.666, 8.406], [7.82, 0.289, 9.995], [6.51, 10.153, 9.293], [9.992, 1.498, 7.555], [9.81, 8.221, 11.858], [1.41, 1.772, 5.657], [4.256, 3.049, 9.729], [2.364, 9.515, 6.182], [7.235, 5.285, 6.311], [3.366, 4.177, 12.703], [3.932, 1.473, 12.755], [0.434, 7.771, 9.602], [10.051, 4.436, 11.257], [6.082, 6.445, 11.859], [4.112, 3.984, 8.374], [5.928, 7.349, 8.321], [10.37, 1.303, 5.974], [6.392, 5.847, 10.351], [1.116, 1.026, 12.79], [1.483, 3.366, 7.666], [7.934, 9.923, 11.442], [4.432, 10.266, 10.901], [8.513, 4.404, 11.635], [2.849, 2.796, 10.403], [8.346, 4.826, 5.195], [1.069, 3.736, 18.555], [2.909, 5.232, 20.904], [9.908, -0.019, 20.901], [8.218, 1.257, 19.071], [6.408, 7.76, 20.714], [6.418, 6.642, 17.121], [2.769, 6.445, 17.06], [1.69, 4.746, 13.585], [2.528, 8.995, 16.712], [1.137, 1.263, 19.041], [4.615, 7.155, 11.913], [9.909, 3.758, 22.29], [1.188, 9.082, 18.89], [8.157, 2.464, 22.661], [6.055, 4.137, 17.696], [1.158, 1.095, 21.184], [7.399, 2.039, 13.009], [4.658, 7.717, 22.67], [2.909, 3.757, 22.287], [4.545, 9.033, 18.481], [4.66, 1.094, 21.184], [3.282, 3.891, 17.236], [1.113, 6.537, 19.007], [10.0, 1.275, 17.059], [2.907, 2.506, 20.7], [8.399, 0.013, 16.686], [4.737, 1.689, 18.979], [1.162, 4.905, 22.721], [2.908, -0.021, 20.898], [8.158, 6.35, 21.201], [1.158, 2.464, 22.655], [4.917, 5.465, 15.232], [1.032, 5.251, 17.238], [8.159, 10.161, 22.718], [9.909, 5.234, 20.908], [6.233, 7.972, 18.619], [9.907, 9.014, 22.296], [1.157, -0.059, 17.239], [8.206, 10.138, 14.791], [4.658, 2.463, 22.656], [9.901, 2.51, 20.703], [7.994, 5.297, 17.514], [4.659, 4.904, 22.72], [10.02, 7.839, 18.602], [9.899, 7.761, 20.715], [8.156, 7.718, 22.676], [9.898, 9.192, 17.119], [6.407, 2.508, 20.701], [8.135, 6.774, 19.061], [8.158, 1.097, 21.186], [6.604, 2.433, 18.556], [4.661, 6.346, 21.198], [6.41, 3.756, 22.289], [9.759, 2.281, 14.364], [4.575, 6.491, 19.033], [2.826, 1.196, 17.045], [2.846, 7.956, 18.504], [2.908, 9.013, 22.293], [6.41, 5.233, 20.906], [1.16, 10.16, 22.715], [9.854, 2.601, 18.563], [4.657, 10.159, 22.716], [1.156, 7.718, 22.668], [8.16, 4.906, 22.722], [4.612, 5.444, 17.205], [2.821, 2.452, 18.562], [6.409, 9.012, 22.296], [7.401, 1.898, 16.607], [1.159, 6.347, 21.198], [6.409, -0.021, 20.901], [2.906, 7.757, 20.713], [9.542, 3.91, 16.843], [1.568, 9.916, 13.623], [9.809, 6.377, 17.216], [7.443, 4.474, 15.251], [2.471, 7.469, 15.509], [3.211, 2.576, 15.751], [0.992, 5.35, 15.256], [8.188, 3.863, 18.931], [2.033, 7.86, 11.498], [7.406, 0.302, 13.367], [8.575, 2.963, 15.524], [1.468, 2.051, 11.343], [7.362, 2.989, 11.513], [1.036, 0.331, 15.153], [3.356, 9.273, 13.076], [4.033, 10.203, 17.097], [5.333, 3.195, 14.05]]}, "run_times": ["melt and quench of 2 cells with the learned potential PET-MAD, 64 runs (160 atoms): 3,092 to 6,317 s each on 4 vCPUs (AMD EPYC, Intel Xeon).", "r²SCAN relaxation, 128 runs (160 atoms): 94 to 675 s each on 16 vCPUs (AMD EPYC, Intel Xeon).", "HSE06 single point, 4 runs (160 atoms): 408 to 799 s each on 16 vCPUs (AMD EPYC, Intel Xeon)."]}